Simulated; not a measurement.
{"formula": "ZnSnAsP", "space_group": "I2_12_12_1", "property": "point defect", "of": {"defect": "Mn on Sn's site"}, "method": {"name": "r²SCAN supercell at one k-point, searched from several starting structures in PBEsol, corrected for its size, and set against HSE06's band edges", "program": "VASP 6.6.1, with our DFT code for the band edges and the permittivity, and pydefect 0.10.1 for the correction", "known_error": "Twenty-nine levels of Ti to Cu, nearly all in tetrahedral semiconductors, were 0.2 eV from measured ones on average, but both in gaps of over 3.5 eV were 0.8 too high; formation energies were 0.5 eV off for Schottky and Frenkel pairs, nearly all in halides, and a like calculation of neutral oxygen vacancies was 0.8 eV off."}, "notes": ["Charges from +3 to −3 were calculated, in a supercell of 48 atoms whose images lie 10.8 Å apart. There, at one mean-value k-point, away from Γ, VASP relaxed 39 defect structures with PBEsol, and then, with r²SCAN, the best at each charge that the defect held. A relaxation stops, often at its first step in the second functional, once it is predicted to gain under 4 meV more in the first or 8 meV in the second, and that gain is counted. One that runs out of steps may have up to 50 meV left. The size correction (after Kumagai and Oba) uses a static permittivity of 14.1 to 14.3 by axis.", "Only the nearest neighbours are listed, so longer bonds may be left out."], "caution": "Some of these results are doubtful; see the notes after them.", "structure": {"cell": {"a": 5.737, "b": 5.766, "c": 11.557}, "sites": [["Zn", "4c", 0, 0.25, 0.1164], ["Sn", "4c", 0, 0.25, 0.6236], ["As", "4a", 0.779, 0, 0.25], ["P", "4b", 0.25, 0.0169, 0]], "relaxed_in": "r²SCAN", "starting_structure": "a calculated one, made by putting other elements into a structure from the Materials Project or the Crystallography Open Database and relaxing it with the learned potential PET-OMat"}, "values": {"host_band_gap_eV": 1.14, "stable_charges": [0, -1, -2], "further_charges_may_be_stable": true, "transition_levels": [{"charges": "0/-1", "above_valence_band_eV": 0.25, "below_conduction_band_eV": 0.89}, {"charges": "-1/-2", "above_valence_band_eV": 0.62, "below_conduction_band_eV": 0.52}], "formation_energy_with_fermi_level_at_valence_band_top_eV": {"0": 1.52, "-1": 1.77, "-2": 2.38}, "formation_energy_with_fermi_level_in_mid_gap_eV": 1.2, "growth_for_these_energies": {"favours_the_defect": "most", "chemical_potentials_from_elements_at_0_K_eV": {"Mn": -0.72, "Sn": -0.1}, "in_equilibrium_with": ["the phases into which the crystal would decompose, in its place", "solid ZnSnP₂ from the Materials Project", "solid MnP from the Materials Project", "solid ZnP₂ from the Materials Project", "solid Zn₃P₂ from the Materials Project"]}, "unpaired_electrons": {"0": 3, "-1": 4, "-2": 5}}, "ground_state": {"method": "r²SCAN", "program": "our DFT code", "energy_above_hull_meV_per_atom": 5, "magnetic_order": "none"}, "notes_on_the_results": {"notes": ["Aligned by the mean electrostatic potential, HSE06's valence-band top lies 0.22 eV below r²SCAN's, and its conduction-band bottom 0.17 eV above r²SCAN's, whose gap is 0.75 eV with the supercell's settings. These values leave out spin–orbit coupling, which narrows the ground state's gap by 0.06 eV. Unless it is said below, a deep level stays put while those edges move, so its depth changes by that edge's shift.", "At a charge of 0 and −1 the hole has a wide orbital made of the band's own states, so that hole's energy is counted from the valence-band top, and moves with it from r²SCAN to HSE06.", "At a charge of 0, with three unpaired electrons and 82% of the atoms' spin on one Mn, it has 2 P at 2.38 Å and 2 As at 2.46 Å, where Sn had 2 P at 2.54 Å and 2 As at 2.60 Å. At a charge of −1, with four unpaired electrons and 90% of the atoms' spin on one Mn, it has 2 P at 2.39 Å and 2 As at 2.48 Å, where Sn had 2 P at 2.54 Å and 2 As at 2.60 Å. At a charge of −2, with five unpaired electrons and 94% of the atoms' spin on one Mn, it has 2 P at 2.42 Å and 2 As at 2.51 Å, where Sn had 2 P at 2.54 Å and 2 As at 2.60 Å.", "These energies put the crystal 5 meV per atom above its competing phases of other formulas, which is within the functional's error, so it is taken as level with them, which narrows the chemical potentials' range or fixes them.", "The following capture's numbers are only for information, and aren't settled, since a carrier has a wide orbital, which so small a cell confines. At a charge of −2 the defect can capture a hole from the valence-band top, which frees 0.62 eV. The atoms then move, by 1.6 amu^½ Å in mass-weighted distance, and give 0.06 eV to phonons, so the emission peaks at 0.56 eV. They relax too little within the cell for the phonons' energy to be told from noise, but by a classical estimate the band is 0.13 eV wide at half its height at 300 K. As it came, that energy is 25 meV, for a Huang–Rhys factor of 2.3, which is only for information. The two states' parabolas cross 1.3 eV up, which is the classical barrier to capture without light. Any error in HSE06's gap passes into these energies.", "Where Mn has a partly filled d or f shell, its levels are less sure, since r²SCAN misplaces such a shell. At a charge of +1 the defect misses being stable only because an empty level with a wide orbital is taken to move with the valence-band top. If that level is really the defect's own, the defect may turn positive in the gap after all.", "With the Fermi level at the valence-band top, the formation energy is 3.29 eV at a charge of +3, 1.69 eV at +1 and 4.84 eV at −3. By these runs those charges are never stable, and in a larger cell the defect may not keep them.", "Elemental Mn is taken as antiferromagnetic, body-centred cubic δ-Mn. That came out below α-Mn, the real form at room temperature, in the collinear magnetic orders that we calculated.", "The remaining notes are on the crystal's structure and ground state.", "At its size, the gap in r²SCAN is typically 20 to 40% too narrow, by our tests, and can be under half the real one."]}, "run_times": {"this_property": ["Our DFT code, r²SCAN single point (8 atoms, 48 k-points): 7 s on 4 vCPUs (AMD EPYC).", "Our DFT code, HSE06 single point with band energies (8 atoms, 75 k-points, bands at 1 k-point): 56 s on 16 vCPUs (AMD EPYC).", "Our DFT code, r²SCAN single point with band energies (8 atoms, 5×5×5 k-mesh, bands at 4 k-points): 12 s on 4 vCPUs (AMD EPYC).", "Our DFT code, r²SCAN DFPT Γ-point phonons, permittivity and Born charges with their ground state (8 atoms, 200 k-points, further k-points of its own for the field's response): 6.9 min on 16 vCPUs (AMD EPYC).", "pydefect, finite-size charge corrections, 43 runs: 2 to 7 s each on 4 vCPUs, summing to 1.9 min.", "Its runs, timed or not, include those on the perfect crystal, and any on an element, but not those behind its hull of competing phases."]}}